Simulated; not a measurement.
{"formula": "BaPtCuGa5", "space_group": "Imm2", "property": "plasma frequency and Fermi velocity", "method": {"name": "r²SCAN", "program": "The DFT code and BoltzTraP2 26.3.1", "known_error": "In our tests on 28 metals, its plasma frequencies missed the measured ones by 13% in the median and were mostly too high, most of all in the magnets Fe and FeSn, at 1.7 and 2.6 times the measured."}, "notes": ["BoltzTraP2 interpolated the bands from 560 irreducible k-points. The sums over the Fermi surface are at 300 K, without spin–orbit coupling. The plasma frequency is Drude's, unscreened. All electrons are taken to have one mean free path λ, which isn't calculated. Correlations that make electrons heavier are left out."], "structure": {"cell": {"a": 4.223, "b": 7.167, "c": 10.201}, "sites": [["Ba", "2a", 0, 0, 0], ["Pt", "2b", 0, 0.5, 0.2241], ["Cu", "2b", 0, 0.5, 0.7592], ["Ga", "2b", 0, 0.5, 0.9868], ["Ga", "4d", 0, 0.1883, 0.3454], ["Ga", "4d", 0, 0.192, 0.6544]], "relaxed_in": "r²SCAN", "starting_structure": "a calculated one from the Open Quantum Materials Database"}, "values": {"plasma_frequency_eV": 4.77, "rms_fermi_velocity_1e5_m_per_s": 7.02, "resistivity_times_mean_free_path_1e-16_ohm_m2": 16.2, "lowest_plasma_frequency_eV": 4.03, "highest_plasma_frequency_eV": 5.3, "resistivity_times_mean_free_path_along_best_axis_1e-16_ohm_m2": 13.2, "resistivity_times_mean_free_path_along_worst_axis_1e-16_ohm_m2": 20.6}, "ground_state": {"method": "r²SCAN", "program": "dft", "energy_above_hull_meV_per_atom": 42, "magnetic_order": "none"}, "notes_on_the_results": {"notes": ["The plasma frequency is 5.30 eV along a, 4.89 along c and 4.03 along b, with a root mean square of 4.77. On their own k-mesh, these sums have 0.34 states per eV and atom at the Fermi level.", "The resistivity times λ is 13.2 × 10⁻¹⁶ Ω m² along a, 16.4 along c and 20.6 along b, with a harmonic mean of 16.2."]}, "run_times": {"this_property": ["r²SCAN single point with band energies (8 atoms, 288 k-points, bands at 98 k-points): 34 s on 4 vCPUs (AMD EPYC).", "r²SCAN single point with band energies, 4 runs (8 atoms, 288 k-points): from 18 s (bands at 244 k-points) to 36 s (bands at 560 k-points) on 16 vCPUs (AMD EPYC), summing to 1.7 min.", "BoltzTraP2, band interpolation and Boltzmann transport, 3 runs (8 atoms, 5 bands): from 10 s (560 irreducible k-points) to 11 s (244 irreducible k-points) on 4 vCPUs (AMD EPYC), summing to 32 s.", "Together these used 31 vCPU-minutes."]}}